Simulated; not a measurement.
{"formula": "Sr2FeTiO6", "space_group": "P4/mmm", "property": "electric field gradients and quadrupole couplings", "method": {"name": "r²SCAN+U (U = 2.5 eV on Fe and 1.4 eV on Ti)", "program": "dft", "known_error": "In our tests on 74 crystals, none a known magnet or with a U, 83 quadrupole couplings lay typically 10% from the measured ones, but small ones can be far off, and in four salts with nearly degenerate d orbitals Fe's Mössbauer splittings were mostly 1.6 to 3 times too large."}, "notes": ["The gradients are for atoms at rest. Vzz is the tensor's principal value of largest size. A coupling is the size of eQVzz/h, for the isotope's tabulated quadrupole moment Q (Stone, IAEA, INDC(NDS)-0833, 2021). A site's number counts its element's sites in the structure's order.", "The remaining notes are on the crystal's structure and ground state.", "In our tests on oxides, the gap in r²SCAN with a U missed measured ones by 0.5 eV on average, and was about as often too wide as too narrow.", "r²SCAN+U can choose the wrong magnetic order, or give one to a crystal that really has none."], "caution": "The crystal's structure or ground state is in some doubt; see the notes after the results.", "values": {"sites": {"Sr": {"Vzz_1e21_V_per_m2": 0.29, "asymmetry": 0.03, "isotope": "87Sr", "quadrupole_coupling_size_MHz": 2.11, "highest_NQR_line_MHz": 0.351}, "Fe": {"Vzz_1e21_V_per_m2": -4.0, "asymmetry": 0.0}, "Ti": {"Vzz_1e21_V_per_m2": 2.64, "asymmetry": 0.0, "Vzz_axis": "along c (towards a neighbouring O)", "isotope": "49Ti", "quadrupole_coupling_size_MHz": 15.8, "highest_NQR_line_MHz": 3.38}, "O1": {"Vzz_1e21_V_per_m2": 1.81, "asymmetry": 0.45, "isotope": "17O", "quadrupole_coupling_size_MHz": 1.12, "highest_NQR_line_MHz": 0.324}, "O2": {"Vzz_1e21_V_per_m2": 12.8, "asymmetry": 0.08, "isotope": "17O", "quadrupole_coupling_size_MHz": 7.91, "highest_NQR_line_MHz": 2.37}, "O3": {"Vzz_1e21_V_per_m2": 9.7, "asymmetry": 0.0, "isotope": "17O", "quadrupole_coupling_size_MHz": 6.0, "highest_NQR_line_MHz": 1.8}}}, "structure": {"cell": {"a": 3.89, "c": 7.729}, "sites": [["Sr", "2g", 0, 0, 0.2444], ["Fe", "1c", 0.5, 0.5, 0], ["Ti", "1d", 0.5, 0.5, 0.5], ["O", "2e", 0, 0.5, 0.5], ["O", "2f", 0, 0.5, 0], ["O", "2h", 0.5, 0.5, 0.2464]], "relaxed_in": "r²SCAN+U (U = 2.5 eV on Fe and 1.4 eV on Ti)", "starting_structure": "a calculated one from the Materials Project"}, "ground_state": {"method": "r²SCAN+U", "program": "dft", "energy_above_hull_meV_per_atom": 8, "magnetic_order": "ferromagnetic", "kind_of_order_is_decided_in_this_method": null}, "notes_on_the_results": {"notes": ["The gradients are those of the magnetic state, whose order, uneven filling of the orbitals or slight distortion can give a site a gradient or an asymmetry that the structure's symmetry forbids. Where it makes a site's atoms differ, the largest is given. Vzz runs from −4.00 to −1.36 at Fe and from +5.41 to +9.70 at O3. An NQR line leaves out the hyperfine field of that order, which would split it.", "The remaining notes are on the crystal's structure and ground state.", "A distortion to a lower symmetry shifts atoms by up to 0.03 Å, which is averaged out in the structure that is given. Before that averaging, half of Fe has 6 O (2 at 1.88 and 4 at 1.91 Å) and half has 6 O (2 at 1.93 and 4 at 1.98 Å). Without that distortion it may have no gap.", "The electrons with a U may settle in several states, and this is the lowest that a search found in this cell.", "The search for the ground state also went on from the structure and moments of another calculation of this crystal, which had ended lower than its usual starts, and whose times aren't counted here. That calculation began from its own structure, in space group I4/mmm, which may have been a measured one.", "An antiferromagnet with a longer period may be lower."]}, "run_times": {"this_property": ["r²SCAN+U single point with electric field gradients (20 atoms, 200 k-points, spin-polarised): 45 s on 16 vCPUs (Intel Xeon)."]}}